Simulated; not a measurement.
{"formula": "Na2Ti3O7", "space_group": "P2_1/m", "property": "the optical frequencies, with the atoms that move in each", "method": {"name": "lattice dynamics at Γ, starting from the crystal as relaxed in LDA", "program": "our DFT code", "run_in": "LDA", "as_run": ["Our DFT code calculated the vibrations at Γ by perturbation theory in LDA, for the relaxed crystal."], "in_general": "The harmonic frequencies at the zone centre of the primitive cell are calculated in the ground state's own method and magnetic order, for a metal or an insulator. They leave out the longitudinal shift, anharmonicity and the rest of the zone, so they can't show that a crystal is stable. Against 15 or more crystals' measurements, r²SCAN's and HSE06's highest frequency was typically 2 or 3% off, more if soft. Our DFT code gives the force constants, or VASP the forces on displaced atoms, from which our own scripts take them. The scripts impose the crystal's symmetry and the acoustic sum rule, and find the modes."}, "notes": ["Our DFT code calculated the vibrations at Γ by perturbation theory in LDA, for the relaxed crystal."], "structure": {"cell": {"a": 8.403, "b": 3.746, "c": 9.004, "beta": 101.79}, "sites": [["Na", "2e", -0.0031, 0.25, 0.1595], ["Na", "2e", 0.1827, 0.25, 0.5826], ["Ti", "2e", 0.5301, 0.25, 0.2801], ["Ti", "2e", 0.6474, 0.25, 0.9853], ["Ti", "2e", 0.7516, 0.25, 0.6783], ["O", "2e", 0.3009, 0.25, 0.3157], ["O", "2e", 0.4142, 0.25, 0.043], ["O", "2e", 0.5161, 0.25, 0.7546], ["O", "2e", 0.6486, 0.25, 0.4648], ["O", "2e", 0.7197, 0.25, 0.1894], ["O", "2e", 0.8283, 0.25, 0.9094], ["O", "2e", 0.9484, 0.25, 0.6533]], "relaxed_in": "LDA", "starting_structure": "a measured one from the Crystallography Open Database"}, "values": {"lowest_optical_vibration_at_Γ_in_cm⁻¹": 70, "highest_vibration_at_Γ_without_the_longitudinal_shift_in_cm⁻¹": 913}, "notes_on_the_results": {"notes": ["Optical vibrations at Γ in cm⁻¹, each with the element that has the largest share of its kinetic energy: 70 (91% Na), 71 (87% Na), 98 (34% Na), 113 (77% Na), 116 (48% Na), 116 (81% Na), 116 (57% Ti), 118 (90% Na), 141 (67% Na), 151 (43% Na), 152 (59% O), 154 (68% Na), 156 (58% O), 169 (39% Ti), 172 (70% Ti), 192 (45% Na), 195 (63% Ti), 196 (53% Ti), 209 (80% O), 211 (63% Na), 214 (78% O), 220 (46% Na), 233 (43% Na), 238 (34% Ti), 240 (56% O), 243 (58% O), 245 (69% O), 257 (69% O), 259 (34% Na), 268 (60% O), 275 (79% O), 281 (78% O), 283 (53% Ti), 286 (47% Ti), 291 (62% O), 292 (69% O), 295 (69% O), 312 (55% O), 321 (66% O), 324 (56% O), 336 (73% O), 348 (77% O), 360 (55% O), 387 (77% O), 388 (68% O), 397 (97% O), 415 (79% O), 448 (89% O), 457 (86% O), 463 (93% O), 477 (87% O), 480 (94% O), 495 (83% O), 497 (88% O), 538 (92% O), 555 (79% O), 562 (72% O), 583 (71% O), 591 (95% O), 631 (97% O), 653 (98% O), 670 (67% O), 687 (69% O), 718 (89% O), 744 (88% O), 823 (79% O), 846 (81% O), 887 (78% O), 913 (83% O). In a polar crystal these are the transverse frequencies.", "Each element's frequency in cm⁻¹, if one of its atoms moved in every primitive cell, all in step, with the other atoms held, as a root mean square over sites and directions: Na 173, Ti 357 and O 470. That leaves out the forces between an atom and its own copies, the nearest 3.7 Å away, so an atom that moved alone could be far faster. The root mean square of all the frequencies at Γ, with the three acoustic ones as zero, is 407 cm⁻¹."]}, "run_times": {"this_calculation": ["Our DFT code, LDA DFPT Γ-point phonons with their ground state (24 atoms, 36 k-points): 3.9 min on 16 vCPUs (AMD EPYC)."]}}